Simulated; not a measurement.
{"reaction": "[WO₄]²⁻ + H₂O₂ ⇌ [WO₃(O₂)]²⁻ + H₂O", "what": "Exchange of hydroxide, oxide or water for H₂O₂, to give W(VI) with 1 × peroxide, at a net charge of −2", "ligand": {"name": "peroxide", "as_a_neutral_molecule": "H₂O₂", "SMILES_without_its_movable_protons,_and_with_its_donors_numbered": "[O-:1][O-:2]"}, "about": "An equilibrium in water at 25 °C and infinite dilution, of the sort that decides what wet etches, cleans and polishes dissolve and keep in solution. A complex here has one central atom, and is given in its lowest form found, with whatever number of bound waters that has. Ions and ligands are crossed to fill series, so many of these species would really precipitate, polymerise or react further, or form too slowly to be seen, and none of that is considered.", "series": ["Exchange of hydroxide, oxide or water for H₂O₂, to give M(VI) with 1 × peroxide, at a net charge of −2", "Exchange of hydroxide, oxide or water for L, with a charge of 0, to give W(VI) with 1 × L, at a net charge of −2", "Exchange of hydroxide, oxide or water for H₂O₂, to give W(VI) with n × peroxide, at a net charge of −2", "Exchange of hydroxide, oxide or water for H₂O₂, to give W(VI) with 1 × peroxide, at a net charge of q"], "method": {"solvent": "There are two models of the water, both inside a continuum. The fuller one gives each solute 12 explicit outer waters, beyond any that are bound to its centre. The other has no outer waters. The continuum has no hydrogen bonds, and hydrates small or highly charged ions too weakly, so without outer waters a reaction that neutralises charge is often too favourable by many powers of ten.", "structures": "The learned potential OrbMol-v2, with a cheap continuum and corrections from DFT, searched the number of bound waters, the donors, the protons' places, the shape and the conformation. The lowest forms were then relaxed in B3LYP-D4 by PySCF, in C-PCM water with SMD's radii, with def2-SVP on H to F, def2-TZVP on heavier atoms (less the main groups' f functions), and diffuse functions on N, chalcogens and halogens. They were ranked by their free energy in ωB97M-V, the main method, less 8 kJ/mol for each bound water, which is our estimate of its gain from outer waters. The lowest was given outer waters, as were any close second and any likely form with one or two more bound waters, which may last only among outer ones. The lowest of those was then taken, by that method and the potential's vibrations, or by DFT's own where those were in doubt. It's used in every method. The model with no outer waters uses the form from which that cluster was begun, which needn't be its own lowest. Except under its clusters, a species is described below as it is with no outer waters.", "outer_waters": "The learned potential searched about 250 arrangements of the outer waters on that form, and B3LYP-D4 relaxed the whole of the likeliest cluster in which the solute keeps its protons and ligands. Its vibrations are from one-sided differences of DFT's forces, less the potential's estimate of their anharmonic error. A solute X has the chemical potential of X(H₂O)₁₂, less that of (H₂O)₁₂ at a twelfth of the liquid's concentration. One minimum so stands for the liquid's many arrangements. Bound waters may come off as it relaxes, which leaves more than 12 outer ones, and those further ones are subtracted at water's own chemical potential. The solute's conformation isn't searched again among the waters, so it may keep an inner hydrogen bond that they would really open. A free ligand, or an ion with only water's ligands, usually has the mean of two or three independent searches. Any CCSD(T) value with outer waters is ωB97M-V's, plus what CCSD(T) changes in the reaction without them, in which each proton is for this counted as H₃O⁺ less H₂O. There is none if a species has another form among the waters.", "free_energies": "All methods share the terms for nuclear motion: a rigid rotor with B3LYP-D4's unscaled harmonic vibrations, from differences of its forces, with Grimme's free-rotor entropy for modes under about 100 cm⁻¹. Small imaginary wavenumbers, which waters' nearly free turns often give, count as real. The terms include the spin's multiplicity and the symmetry number, which for a complex and its clusters is that of its donors on the nearest ideal polyhedron, halved if it's chiral and its ligand isn't. A linear complex has the whole molecule's, if that is larger. Other forms, conformers and orbital degeneracy aren't counted. Solutes are at 1 mol/L, and water is the pure liquid.", "stand_ins": "So it searched again, with a closed-shell element standing in for the centre, for the forms and outer waters of [WO₄]²⁻, and for the forms and outer waters of [WO₃(O₂)]²⁻. DFT relaxed both results with the real element, and the second was taken if it was clearly lower or a new form.", "energies": "Final energies are single points by PySCF, in the def2-TZVPD basis with density fitting, in SMD's continuum of water at 25 °C, with SMD18's radii for Br and I and at least 2 Å for each metal. Elements past Kr have def2's scalar-relativistic core potentials, and there is no other relativity, no spin–orbit coupling and no counterpoise correction. The second continuum is C-PCM, with 1.2 times the van der Waals radii (1.32 Å for H, and at least 2.4 Å for metals) and no surface tensions. The values in a vacuum are on the same structures. There most ions with two or more negative charges don't bind their last electrons, which only the basis holds in. CCSD(T) is a composite estimate of its basis limit in a vacuum, with ωB97M-V's solvation energy added: Hartree–Fock in quadruple zeta, MP2's correlation extrapolated from triple and quadruple zeta (both by PySCF), and Psi4's DLPNO-CCSD(T) less its local MP2 in triple zeta, with its normal cut-offs, but for a tight one on pairs and looser ones on triples. The bases are jun-cc-pV(n+d)Z for H, B to F and Al to Cl, cc-pwCVnZ for the d block, and aug-cc-pwCVnZ less its highest diffuse shell for the heavier p block, with core potentials from Cu on. The d block's outer cores and the heavier p block's d shells are correlated, and other cores are frozen. On 14 small reactions of ours, the local approximation was 0.014 eV (0.6% of their mean size) from canonical CCSD(T) on average, and at most 0.04 eV (3%), and bound every complex a little too weakly. The local approximation can err more for a metal's oxo ions than for other species. On seven such reactions it was within 0.04 eV of canonical CCSD(T) for four, and off by 1.0, 2.2 and 2.3 powers of ten for the rest, the last being for HMnO₄'s pKa with no outer waters, which it puts at −2.0 against the canonical −4.3 (about 50% off).", "water": "With outer waters, a water molecule's chemical potential is the step from (H₂O)₁₂ to (H₂O)₁₃, by the means of about 16 searches of each. Without them, it's that of one molecule in the continuum, at 55.34 mol/L.", "properties": "Charges, spins and Wiberg's bond orders are of ωB97M-V's orbitals in SMD, in intrinsic atomic orbitals that are built on the free atoms' Hartree–Fock orbitals. The frontier levels are that calculation's too, where the lowest empty one is often a diffuse state, and the dipole is about the centre of mass.", "tests": "Of 464 species that were searched again with twice the starts, 13 came out over 14 kJ/mol lower with outer waters, which is 2.5 powers of ten in a constant, and 13 as much higher. The largest fall was 25 kJ/mol. Of 925 searches of outer waters on ions that had several, 1 ended over 25 kJ/mol above their middle one, or the lower of two. Such a stray is left out, but wouldn't be noticed in a complex with a ligand, which nearly always has only one. In 189 reactions with no outer waters, ωB97M-V/def2-QZVPPD was 2.9 kJ/mol from the main method on average (4.2% of their free energies' mean size). In 189 reactions with no outer waters, ωB97M-V by Psi4 was 0.9 kJ/mol from the main method on average (1.3% of their free energies' mean size).", "runs": "The runs below include those on rival forms, whose warnings needn't apply to the forms that are used."}, "results": [{"model": "with 12 outer waters", "equation": "[WO₄]²⁻ + H₂O₂ ⇌ [WO₃(O₂)]²⁻ + H₂O", "known_error": "We found too few measured constants of this sort to check it. As a rough guide, this is the check of our binding constants. Against 553 binding constants that were measured, or follow from measured constants, ωB97M-V's values with 12 outer waters were 2.5 powers of ten off on average (50% of their mean size), with a mean error of +1.8.", "scatter": "Independent searches of one solute's outer waters scatter by about 6 kJ/mol, which here is a standard deviation of about 1.3 in the value.", "log₁₀ K of exchange": {"ωB97M-V": 1.6, "PBE0-D3(BJ)": 1.0, "r²SCAN-D4": 1.8, "CCSD(T)": 2.9}, "agreement": "The 4 methods agree in sign, and span 1.9, or 119% of ωB97M-V's value. They share the structures and the model of the water, whose errors aren't in that spread."}, {"model": "with no outer waters", "equation": "[WO₄]²⁻ + H₂O₂ ⇌ [WO₃(O₂)]²⁻ + H₂O", "known_error": "We found too few measured constants of this sort to check it. As a rough guide, this is the check of our binding constants. Against 553 binding constants that were measured, or follow from measured constants, ωB97M-V's values with no outer waters were 9.3 powers of ten off on average (185% of their mean size), with a mean error of +9.3.", "log₁₀ K of exchange": {"ωB97M-V": 2.8, "PBE0-D3(BJ)": 2.6, "r²SCAN-D4": 4.3, "LC-ωPBE-D3(BJ)": 2.4, "CCSD(T)": 4.1}, "agreement": "The 5 methods agree in sign, and span 1.9, or 68% of ωB97M-V's value. They share the structures and the model of the water, whose errors aren't in that spread.", "in_another_continuum": {"ωB97M-V in C-PCM": 4.1}}], "free_energy's_parts_kJ_per_mol": {"ωB97M-V energy in a vacuum": -53.1, "ωB97M-V SMD solvation": 34.5, "B3LYP-D4 nuclear motion, with spin and symmetry": 2.4, "total with no outer waters": -16.2, "ωB97M-V change to the model with outer waters": 7.1, "total with 12 outer waters": -9.1}, "species": [{"species": "[WO₄]²⁻", "spin": "singlet", "coordination_number": 4, "shape": "tetrahedral", "bonds_to_the_centre": [{"donor": "O", "B3LYP-D4_lengths_Å": [1.795, 1.795, 1.795, 1.795], "ωB97M-V_bond_orders": [1.31, 1.31, 1.31, 1.31]}], "ωB97M-V_charges_e": {"W": 1.99, "O, on average": -1.0}, "ωB97M-V_levels_eV": {"highest filled": -9.658, "lowest empty": 1.085}, "ωB97M-V_dipole_D": 0.0, "ωB97M-V_SMD_solvation_energy_kJ_per_mol": -933.3, "CCSD_T1_diagnostic": 0.0237, "B3LYP-D4_zero_point_energy_kJ_per_mol": 28.0, "B3LYP-D4_symmetric_stretch_of_the_bonds_to_the_centre_cm⁻¹": 911, "symmetry_number": 12, "searched": {"relaxations by the learned potential": 528, "constitutions ranked by DFT": 23, "forms that DFT began to relax": 11}, "its_clusters_with_outer_waters": [{"hydrogen_bonds_given_to_the_outer_waters": 0, "hydrogen_bonds_taken_from_them": 8, "ωB97M-V_charge_on_them_e": -0.57, "B3LYP-D4_bonds_to_the_centre_Å": {"O": [1.791, 1.792, 1.795, 1.796]}, "ωB97M-V_chemical_potential_less_that_with_no_outer_waters_kJ_per_mol": -34.4}, {"hydrogen_bonds_given_to_the_outer_waters": 0, "hydrogen_bonds_taken_from_them": 8, "ωB97M-V_charge_on_them_e": -0.56, "B3LYP-D4_bonds_to_the_centre_Å": {"O": [1.782, 1.79, 1.794, 1.812]}, "ωB97M-V_chemical_potential_less_that_with_no_outer_waters_kJ_per_mol": -26.1}, {"hydrogen_bonds_given_to_the_outer_waters": 0, "hydrogen_bonds_taken_from_them": 9, "ωB97M-V_charge_on_them_e": -0.61, "B3LYP-D4_bonds_to_the_centre_Å": {"O": [1.78, 1.789, 1.802, 1.805]}, "ωB97M-V_chemical_potential_less_that_with_no_outer_waters_kJ_per_mol": -30.8}]}, {"species": "H₂O₂", "spin": "singlet", "the_ligands'_movable_protons_are_on": {"O": 2}, "most_positive_proton": {"on": "O", "ωB97M-V_charge_e": 0.427, "B3LYP-D4_bond_length_Å": 0.975}, "ωB97M-V_most_negative_donor's_charge_e": -0.43, "ωB97M-V_levels_eV": {"highest filled": -11.226, "lowest empty": 1.436}, "ωB97M-V_dipole_D": 2.77, "ωB97M-V_SMD_solvation_energy_kJ_per_mol": -37.8, "CCSD_T1_diagnostic": 0.012, "B3LYP-D4_zero_point_energy_kJ_per_mol": 68.7, "symmetry_number": 2, "searched": {"relaxations by the learned potential": 88, "constitutions ranked by DFT": 1, "forms that DFT began to relax": 1}, "its_clusters_with_outer_waters": [{"hydrogen_bonds_given_to_the_outer_waters": 2, "hydrogen_bonds_taken_from_them": 3, "ωB97M-V_charge_on_them_e": 0.06, "ωB97M-V_chemical_potential_less_that_with_no_outer_waters_kJ_per_mol": 17.4}, {"hydrogen_bonds_given_to_the_outer_waters": 2, "hydrogen_bonds_taken_from_them": 3, "ωB97M-V_charge_on_them_e": 0.05, "ωB97M-V_chemical_potential_less_that_with_no_outer_waters_kJ_per_mol": 14.0}, {"hydrogen_bonds_given_to_the_outer_waters": 2, "hydrogen_bonds_taken_from_them": 3, "ωB97M-V_charge_on_them_e": 0.04, "ωB97M-V_chemical_potential_less_that_with_no_outer_waters_kJ_per_mol": 11.1}]}, {"species": "[WO₃(O₂)]²⁻", "spin": "singlet", "coordination_number": 5, "shape": "irregular, and nearest to trigonal bipyramidal", "bonds_to_the_centre": [{"donor": "O of O₂", "B3LYP-D4_lengths_Å": [1.991, 2.038], "ωB97M-V_bond_orders": [0.58, 0.5]}, {"donor": "O", "B3LYP-D4_lengths_Å": [1.777, 1.778, 1.794], "ωB97M-V_bond_orders": [1.4, 1.4, 1.33]}], "ωB97M-V_charges_e": {"W": 2.02, "O₂": -1.19, "O, on average": -0.94}, "ωB97M-V_levels_eV": {"highest filled": -9.061, "lowest empty": 1.156}, "ωB97M-V_dipole_D": 0.53, "ωB97M-V_SMD_solvation_energy_kJ_per_mol": -905.8, "CCSD_T1_diagnostic": 0.0235, "B3LYP-D4_zero_point_energy_kJ_per_mol": 34.3, "symmetry_number": 1, "searched": {"relaxations by the learned potential": 792, "constitutions ranked by DFT": 98, "forms that DFT began to relax": 21}, "B3LYP-D4_harmonic_wavenumbers_cm⁻¹": "55 206 222 284 310 313 443 535 784 809 865 915", "B3LYP-D4_atoms_Å": "W 0.000 0.000 0.000; O -1.369 -0.542 1.340; O -1.719 -1.096 -0.013; O 0.948 0.888 1.238; O 1.123 -1.203 -0.673; O -0.404 1.212 -1.236", "its_clusters_with_outer_waters": [{"hydrogen_bonds_given_to_the_outer_waters": 0, "hydrogen_bonds_taken_from_them": 9, "ωB97M-V_charge_on_them_e": -0.56, "B3LYP-D4_bonds_to_the_centre_Å": {"O of O₂": [1.982, 2.027], "O": [1.771, 1.784, 1.801]}, "ωB97M-V_chemical_potential_less_that_with_no_outer_waters_kJ_per_mol": -18.2}], "the_first_cluster's_B3LYP-D4_atoms_Å": "W 0.000 0.000 0.000; O -1.694 0.176 1.015; O -1.957 -0.406 -0.335; O 0.986 0.467 1.433; O 0.666 -1.570 -0.521; O 0.323 1.231 -1.231; O -0.155 -2.166 -3.127; H -0.482 -1.274 -3.397; H 0.183 -2.018 -2.215; O 0.709 -1.215 3.666; H 1.261 -1.999 3.455; H 0.805 -0.629 2.884; O -3.316 0.943 -2.278; H -4.078 0.345 -2.458; H -2.871 0.528 -1.501; O -0.934 0.454 -3.670; H -0.388 0.785 -2.926; H -1.851 0.591 -3.336; O -2.197 -3.911 -2.760; H -1.458 -3.271 -2.947; H -2.687 -3.979 -3.593; O -5.289 -1.016 -2.504; H -4.748 -1.617 -1.928; H -5.306 -1.450 -3.370; O -3.669 -2.521 -0.877; H -3.152 -3.051 -1.532; H -3.040 -1.830 -0.570; O 2.876 -2.757 0.439; H 3.245 -3.372 -0.212; H 2.056 -2.377 0.027; O 2.293 -3.459 3.025; H 3.127 -3.402 3.516; H 2.540 -3.270 2.087; O 0.399 2.493 3.170; H 0.331 2.064 4.036; H 0.612 1.756 2.547; O -1.675 3.238 -1.596; H -2.399 2.657 -1.893; H -0.941 2.611 -1.428; O 3.688 -0.223 1.446; H 2.757 0.094 1.462; H 3.601 -1.124 1.073"}], "run_times": ["a search by a learned potential (OrbMol-v2, with a cheap continuum), with single points by B3LYP-D4 in C-PCM water in PySCF, 4 runs (3 to 15 atoms): 18 to 124 s each on 8 vCPUs (AMD EPYC, Intel Xeon).", "relaxation of the likeliest forms by B3LYP-D4 in C-PCM water, in PySCF, 8 runs (3 to 9 atoms): 17 to 294 s each on 4 vCPUs (AMD EPYC).", "a search by a learned potential (OrbMol-v2, with a cheap continuum), with single points and forces by B3LYP-D4 in C-PCM water in PySCF, 3 runs (14 to 15 atoms): 142 to 380 s each on 8 vCPUs (AMD EPYC).", "a search by a learned potential (OrbMol-v2, with a cheap continuum and a closed-shell stand-in for the centre), with single points by B3LYP-D4 in C-PCM water in PySCF, 2 runs (14 to 15 atoms): 41 to 143 s each on 8 vCPUs (AMD EPYC).", "a search by a learned potential (OrbMol-v2, with a cheap continuum and a closed-shell stand-in for the centre), with single points and forces by B3LYP-D4 in C-PCM water in PySCF, 3 runs (14 to 15 atoms): 165 to 412 s each on 8 vCPUs (AMD EPYC).", "vibrations by B3LYP-D4 in C-PCM water, in PySCF, 4 runs (3 to 6 atoms): 5 to 84 s each on 4 vCPUs (AMD EPYC).", "def2-TZVPD single points in PySCF, in four functionals in SMD water, and in ωB97M-V also in C-PCM and a vacuum, 8 runs (3 to 9 atoms): 11 to 319 s each on 4 vCPUs (AMD EPYC, Intel Xeon).", "a search for forms with more bound waters by a learned potential (OrbMol-v2, with a cheap continuum), with single points by B3LYP-D4 in C-PCM water in PySCF, 2 runs (11 to 12 atoms): 37 to 38 s each on 8 vCPUs (AMD EPYC).", "a search of outer waters by a learned potential (OrbMol-v2, with a cheap continuum), 7 runs (40 to 42 atoms): 554 to 698 s each on 32 vCPUs (AMD EPYC, Intel Xeon).", "relaxation with outer waters by B3LYP-D4 in C-PCM water, in PySCF, 11 runs (40 to 42 atoms): 251 to 1,586 s each on 16 vCPUs (AMD EPYC, Intel Xeon).", "a search of outer waters by a learned potential (OrbMol-v2, with a cheap continuum), with a closed-shell stand-in for the centre, 4 runs (41 to 42 atoms): 392 to 963 s each on 32 vCPUs (AMD EPYC, Intel Xeon).", "vibrations with outer waters by B3LYP-D4 in C-PCM water, in PySCF, 7 runs (40 to 42 atoms): 796 to 1,768 s each on 32 vCPUs (AMD EPYC).", "def2-TZVPD single points in PySCF, in three functionals in SMD water, 4 runs (41 to 42 atoms): 569 to 1,062 s each on 16 vCPUs (AMD EPYC, Intel Xeon).", "def2-TZVPD single points in PySCF, in three functionals in SMD water, 3 runs (40 atoms): 822 to 1,223 s each on 8 vCPUs (AMD EPYC).", "relaxation of the likeliest forms by B3LYP-D4 in C-PCM water, in PySCF, 3 runs (12 to 15 atoms): 92 to 125 s each on 8 vCPUs (AMD EPYC)."]}